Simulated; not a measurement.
{"formula": "Sr3LaFe2Ta2O12", "space_group": "P1", "property": "magnetic ordering temperature, exchange couplings and magnons", "method": {"name": "r²SCAN+U (U = 2.5 eV on Fe) fit to collinear orders' energies, with a classical Monte Carlo", "program": "The DFT code and UppASD 6.0.2", "known_error": "On oxides and fluorides with a U it was mostly too low, and came within a quarter of the measured ordering temperature for 7 of 9 in our first test but only 1 of 11 in a second, where it gave 0.1 to 2 times the measured one, and it was far too high for a ferromagnetic iodide."}, "notes": ["These values belong to the calculated collinear order, which may well not be the real one, and another order would have others.", "The couplings are from the energies of collinear orders, with the relaxed crystal held. 27 runs were made, in cells of up to 40 atoms. The k-meshes have 36 to 72 points.", "The model leaves out anisotropy, which can hold a collinear order against a small gain.", "The Curie–Weiss temperature is much rougher than an ordering temperature, and can have the wrong sign where couplings compete.", "A coupling's neighbours are the number of such pairs that an atom of its first site has, on average.", "With a U the couplings and magnons may still be too strong. Classical spins order too low, which can hide that in the temperature.", "An element's sites are numbered as they come in the structure.", "The values leave out spin–orbit coupling.", "The remaining notes are on the crystal's structure and ground state.", "In our tests on oxides, the gap in r²SCAN with a U missed measured ones by 0.5 eV on average, and was about as often too wide as too narrow.", "r²SCAN+U can choose the wrong magnetic order, or give one to a crystal that really has none."], "caution": "Some of these results are doubtful; see the notes after them.", "structure": {"cell": {"a": 5.643, "b": 5.644, "c": 8.007, "alpha": 90.42, "beta": 89.85, "gamma": 89.47}, "sites": [["Sr", "1a", 0, 0, 0], ["Sr", "1a", 0.0137, 0.9534, 0.4967], ["Sr", "1a", 0.5029, 0.4524, 0.4963], ["La", "1a", 0.5087, 0.5134, 0.0052], ["Fe", "1a", 0.0069, 0.4782, 0.7491], ["Fe", "1a", 0.5054, 0.9779, 0.2493], ["Ta", "1a", 0.0068, 0.4749, 0.2521], ["Ta", "1a", 0.5039, 0.9794, 0.7462], ["O", "1a", 0.076, 0.4711, 0.9992], ["O", "1a", 0.2079, 0.1919, 0.2724], ["O", "1a", 0.2331, 0.2005, 0.72], ["O", "1a", 0.2822, 0.704, 0.7173], ["O", "1a", 0.2841, 0.6767, 0.2755], ["O", "1a", 0.445, 0.9566, 0.9885], ["O", "1a", 0.5705, 0.9868, 0.5091], ["O", "1a", 0.7229, 0.2527, 0.7885], ["O", "1a", 0.7236, 0.2787, 0.207], ["O", "1a", 0.7716, 0.7463, 0.783], ["O", "1a", 0.7949, 0.7516, 0.2151], ["O", "1a", 0.9488, 0.4806, 0.496]], "relaxed_in": "r²SCAN+U (U = 2.5 eV on Fe)", "starting_structure": "a calculated one from the Materials Project"}, "values": {"neel_temperature_K": null, "mean_field_temperature_K": null, "curie_weiss_temperature_K": -25, "model_keeps_the_order": false, "magnon_bandwidth_meV": null, "mean_spins_with_what_they_induce_μB": {"Fe1": 5.0, "Fe2": 4.0}, "chief_couplings": [{"pair": "Fe1–Fe2", "distance_Å": 5.62, "neighbours": 1, "spins": "parallel", "J_meV": -0.72}, {"pair": "Fe1–Fe2", "distance_Å": 5.62, "neighbours": 1, "spins": "parallel", "J_meV": -0.45}, {"pair": "Fe1–Fe2", "distance_Å": 5.66, "neighbours": 6, "spins": "67% opposed", "J_meV": {"from": -0.71, "to": 2.84}}, {"pair": "Fe1–Fe1", "distance_Å": 5.64, "neighbours": 4, "spins": "half opposed", "J_meV": -0.52}, {"pair": "Fe1–Fe1", "distance_Å": 7.94, "neighbours": 2, "spins": "opposed", "J_meV": -4.88}, {"pair": "Fe1–Fe1", "distance_Å": 8.01, "neighbours": 2, "spins": "opposed", "J_meV": -2.25}, {"pair": "Fe2–Fe2", "distance_Å": 5.64, "neighbours": 2, "spins": "opposed", "J_meV": -0.42}, {"pair": "Fe2–Fe2", "distance_Å": 5.64, "neighbours": 2, "spins": "parallel", "J_meV": -0.29}, {"pair": "Fe2–Fe2", "distance_Å": 7.94, "neighbours": 2, "spins": "opposed", "J_meV": -1.65}, {"pair": "Fe2–Fe2", "distance_Å": 8.01, "neighbours": 2, "spins": "opposed", "J_meV": -1.03}]}, "ground_state": {"method": "r²SCAN+U", "program": "dft", "energy_above_hull_meV_per_atom": 5, "magnetic_order": "antiferromagnetic"}, "notes_on_the_results": {"notes": ["They are fitted to E = −Σ J e·e over pairs of unit vectors, so a positive J favours parallel spins. There are 16 couplings, out to 8.0 Å, which take in those of longer bonds. The fit misses the energies by 0.06 meV per spin, where those energies span 15 meV per spin.", "All of one atom's couplings add up to: Fe1 +14.3, Fe2 +5.72 meV. In such a sum each counts as positive where it favours this order. In the model, parallel spins lie 7.6 meV per spin above this order, with the structure held.", "Cooled in UppASD, the model ends in a spiral or canted state, 1.5 meV per spin below this order. That gain is 22.7% of the cooled state's energy. In that state the Fe1–Fe2 pairs at 5.66 Å that are opposed in this order have a mean cosine of −0.08, and the Fe1–Fe1 pairs at 8.01 Å that are opposed in this order have a mean cosine of −0.12.", "In a classical Monte Carlo (UppASD) the cooled state orders at 26 K, against 56 K in mean field. Since that state isn't the collinear order that was calculated, neither of its temperatures is given as a value.", "With the same couplings, quantum spins that all had one S would have mean-field and Curie–Weiss temperatures (S + 1)/S times as large as these classical ones. But the model's moments differ in size, and if the real spins do too, no such factor holds.", "The remaining notes are on the crystal's structure and ground state.", "The lowest calculated mixture of competing phases rests on the fitted energy of Fe, with which that metal's compounds are usually off by 0.1 eV for each of its atoms, and seldom by over 0.3. Alloys and other metal-rich compounds of Fe are left out in r²SCAN+U, and one of them might lower the mixture."]}, "run_times": {"this_property": ["r²SCAN+U single point, 27 runs (spin-polarised): from 32 s (20 atoms, 72 k-points) to 2.6 min (40 atoms, 36 k-points) on 16 vCPUs (AMD EPYC), summing to 42 min.", "UppASD, classical Heisenberg Monte Carlo temperature scan with the model's ground state (4 spins and 32 couplings per cell, supercells of some thousands of spins): 61 s on 16 vCPUs (Intel Xeon).", "Together these used 11 vCPU-hours."]}}